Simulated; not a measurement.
{"formula": "NaF", "space_group": "Fm-3m", "property": "band gap", "method": {"name": "HSE06, without phonons or spin–orbit coupling, but for the values that name the coupling", "program": "dft"}, "values": {"band_gap_eV": 8.64, "gap_type": "direct", "valence_top_at": "Γ", "conduction_bottom_at": "Γ", "least_direct_gap_eV": 8.64, "band_gap_with_spin_orbit_eV": 8.62}, "measured": ["The measured band gap is 11.5 eV, at an unstated temperature, taken here to be of the form with space group Fm-3m (quoted by Jana and Śmiga, arXiv:2611.38481, 2026).", "The measured optical gap is 10.71 eV, at an unstated temperature, taken here to be of the form with space group Fm-3m (quoted by Sharma and Sierka, Journal of Chemical Theory and Computation, 2024).", "A measured gap includes the effects of vibrations and of spin–orbit coupling, which usually narrow it, and an optical one is lower again by the exciton's binding. Where the gap is indirect, a value that isn't said to be direct or indirect may be the lowest direct gap.", "A measured optical gap includes the effect of vibrations, which usually narrow it, by as much as 1 eV in the widest gaps. The exciton's binding lowers it too, and only some calculations include that. It can lie above a calculated one where the gap is indirect or forbidden, or where it is read from a Tauc plot, which depends on the kind of transition that is assumed.", "Measured: band gap 11.5 eV.", "Measured: band gap 11.6 eV (NaCl structure).", "Measured: band gap 11.5 eV (approximate).", "Measured: optical gap 10.6 eV (lowest absorption peak)."], "structure": {"cell": {"a": 4.594}, "sites": [["Na", "4a", 0, 0, 0], ["F", "4b", 0.5, 0.5, 0.5]], "relaxed_in": "r²SCAN", "starting_structure": "a measured one from the Crystallography Open Database"}, "ground_state": {"method": "r²SCAN", "program": "dft", "energy_above_hull_meV_per_atom": 0, "band_gap_eV": 7.28, "magnetic_order": "none"}, "notes_on_the_results": {"notes": ["The gap with spin–orbit coupling is HSE06's, less the 0.02 eV that the coupling takes from the gap in r²SCAN on this structure."], "on_the_method": {"known_error": "In our tests on 19 halides to which it gave over 6 eV, HSE06 was 2 eV narrower than the measured gap on average."}}, "run_times": {"this_property": ["HSE06 single point (2 atoms, 6×6×6 k-mesh): 3 s on 16 vCPUs (AMD EPYC 9R45).", "r²SCAN+SOC single point with band energies (2 atoms, 7×7×7 k-mesh, with a search for the band edges over many further k-points): 4 s on 4 vCPUs (AMD EPYC).", "Together these used 64 vCPU-seconds.", "Of these, the runs added for a study of the band edges with spin–orbit coupling (methods run: r²SCAN+SOC) used 16 vCPU-seconds.", "A calculation may also rest on runs that weren't added for it."]}}